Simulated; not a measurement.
{"formula": "MgNi2O4", "space_group": "I4_1/a", "property": "Bader charges", "method": {"name": "r²SCAN+U (U = 2.4 eV on Ni), with Bader's analysis of the density", "program": "our DFT code", "known_error": "In our tests on over 100 crystals, our DFT code's and VASP's mean charges of an element differed by 0.01 e in the median, and by about 0.3 e at most, in perchlorates, where our DFT code's match a calculation with all the electrons."}, "notes": ["A Bader charge is not an oxidation state: in a salt it's usually smaller, and in an alloy it also counts how the atoms share the space.", "Our own script averages the atoms' charges, and gives any maximum of the density on a bond between two like atoms of a non-metal or metalloid to those atoms.", "The remaining notes are on the crystal's structure and ground state.", "In our tests on oxides, the gap in r²SCAN with a U missed measured ones by 0.5 eV on average, and was about as often too wide as too narrow.", "r²SCAN+U can choose the wrong magnetic order, or give one to a crystal that really has none."], "structure": {"origin_choice": 2, "cell": {"a": 5.872, "c": 8.059}, "sites": [["Mg", "4a", 0, 0.25, 0.125], ["Ni", "8d", 0, 0, 0.5], ["O", "16f", 0.0266, 0.0213, 0.7339]], "relaxed_in": "r²SCAN+U (U = 2.4 eV on Ni)", "starting_structure": "a calculated one from the Materials Project"}, "values": {"mean_charges_e": {"Mg": 1.75, "Ni": 1.47, "O": -1.17}, "mean_basin_volumes_Å3": {"Mg": 5.2, "Ni": 7.5, "O": 12.3}}, "ground_state": {"method": "r²SCAN+U", "program": "our DFT code", "energy_above_hull_meV_per_atom": 33, "magnetic_order": "ferromagnetic"}, "notes_on_the_results": {"notes": ["The remaining notes are on the crystal's structure and ground state.", "Another structure of this formula, one from our own calculations in space group Imma, lies 30 meV per atom below the crystal."]}, "run_times": {"this_property": ["Our DFT code, r²SCAN+U single point with Bader charges (14 atoms, 7×7×7 k-mesh, spin-polarised): 24 s on 16 vCPUs (AMD EPYC)."]}}